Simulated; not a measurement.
{"material": "amorphous Y₀.₈La₀.₂O₁.₅ on 4H-SiC", "family": "amorphous insulators on GaN and silicon carbide", "design": {"channel": "4H-SiC", "host": "Y", "guest": "La", "share": 0.2, "nitrogen": 0}, "what": "one periodic stack of partly crystallised Y₀.₈La₀.₂O₁.₅ and 4H-SiC(0001), with two interfaces", "formula": "La7Y29C120H24O66Si120", "method": "Quenched from the melt with the learned potential PET-MAD, and partly relaxed in r²SCAN with the channel's inner planes held. The barriers use this stack's line-up, HSE06 edges for the channel, and dielectric-dependent PBE0 edges for the vibrating glass. The channel is two mirrored halves, whose backs are capped with hydrogen and face each other across a gap.", "check_against_measurements": {"summary": "Barriers for holes were compared with 18 photoemission values from three groups, mostly of simple oxides on GaN. A change of insulator within one group's values was 0.63 eV off, against 1.03 eV for predicting no change, but among the metal oxides alone it was hardly better than predicting no change. Barriers for electrons failed the same check (1.6 eV off, no better than no change), and oxynitrides, the interface's own dipole and the other properties are unchecked.", "properties": {"barrier for holes": {"bar": "missed, with an error in a change of 0.63 eV, where 0.5 was allowed and predicting no change gives 1.03", "least_change_taken_as_resolved": "0.65 eV"}}, "failed": {"barrier for electrons": "an error in a change of 1.63 eV, against a bar of 0.50 and 1.60 for predicting no change"}}, "known_limit": "Against 12 measured cases on GaN and SiC, ten of this method's conduction edges were within about 0.8 eV, as often high as low. MgO's was about 3 eV too low, and that of an oxide of Al and Ti 1.5 eV too high. So a change in the barrier for electrons between insulators was no better than predicting none.", "caveats": ["By our own rule, a cell is partly crystallised if its cations' strongest Bragg peak is over half a perfect crystal's. Glassy ones have 0.15 to 0.4 of it, and some lie between.", "The hybrid's gaps of these glasses can miss those of real films by about 2 eV either way. Silica's is 9.9 eV against a measured 8.9 (Afanas'ev and Stesmans, 2000), and MgO's barriers on GaN are 2.3 eV for holes and 0.1 for electrons, against a measured 1.2 and 2.8 (Supardan and colleagues, 2019)."], "caution": "Some of these results are doubtful; see the notes after them.", "quench_ps": 13.8, "partly_crystallised": true, "strongest_bragg_peak_of_the_cations": 0.585, "barriers_ev": {"electrons": 0.61, "holes": 1.674}, "r2scan_gap_at_one_k_point_ev": 1.61, "largest_force_left_ev_angstrom": 0.07, "structure_from_learned_potential": {"lattice_angstrom": [[9.228, 5.328, 0.0], [-9.228, 5.328, 0.0], [0.0, 0.0, 45.795]], "sites_fractional": [["Si", 0.9985, 0.4982, 0.6012], ["Si", 0.1613, 0.831, 0.6012], ["Si", 0.0035, 0.0, 0.5977], ["Si", 0.1662, 0.3316, 0.5898], ["Si", 0.3296, 0.6659, 0.5991], ["Si", 0.3389, 0.1701, 0.5993], ["Si", 0.4991, 0.502, 0.5988], ["Si", 0.6754, 0.8349, 0.5987], ["Si", 0.4959, 0.9979, 0.6], ["Si", 0.6682, 0.3294, 0.5988], ["Si", 0.8287, 0.6619, 0.5986], ["Si", 0.831, 0.161, 0.5986], ["C", 0.1634, 0.6655, 0.5862], ["C", 0.33, 0.9981, 0.586], ["C", 0.1716, 0.1674, 0.584], ["C", 0.3322, 0.501, 0.5843], ["C", 0.5012, 0.8322, 0.5864], ["C", 0.5029, 0.3356, 0.5851], ["C", 0.6649, 0.6654, 0.5844], ["C", 0.837, 0.0006, 0.5839], ["C", 0.6644, 0.1618, 0.585], ["C", 0.8342, 0.4966, 0.5852], ["C", 0.9982, 0.8304, 0.5851], ["C", 0.9984, 0.3322, 0.5853], ["Si", 0.1655, 0.667, 0.5443], ["Si", 0.3326, 0.9993, 0.5442], ["Si", 0.1678, 0.1661, 0.5424], ["Si", 0.334, 0.5011, 0.5425], ["Si", 0.5003, 0.8337, 0.5442], ["Si", 0.5012, 0.3339, 0.5438], ["Si", 0.6666, 0.6665, 0.5435], ["Si", 0.8333, 0.9995, 0.5432], ["Si", 0.6655, 0.1652, 0.5437], ["Si", 0.8337, 0.4997, 0.5439], ["Si", 0.9996, 0.8322, 0.5439], ["Si", 0.9988, 0.3335, 0.5429], ["C", 0.1667, 0.5, 0.5298], ["C", 0.3333, 0.8333, 0.5298], ["C", 0.1667, 1.0, 0.5298], ["C", 0.3333, 0.3333, 0.5298], ["C", 0.5, 0.6667, 0.5298], ["C", 0.5, 0.1667, 0.5298], ["C", 0.6667, 0.5, 0.5298], ["C", 0.8333, 0.8333, 0.5298], ["C", 0.6667, 1.0, 0.5298], ["C", 0.8333, 0.3333, 0.5298], ["C", 0.0, 0.6667, 0.5298], ["C", 0.0, 0.1667, 0.5298], ["Si", 0.1667, 0.5, 0.4885], ["Si", 0.3333, 0.8333, 0.4885], ["Si", 0.1667, 1.0, 0.4885], ["Si", 0.3333, 0.3333, 0.4885], ["Si", 0.5, 0.6667, 0.4885], ["Si", 0.5, 0.1667, 0.4885], ["Si", 0.6667, 0.5, 0.4885], ["Si", 0.8333, 0.8333, 0.4885], ["Si", 0.6667, 1.0, 0.4885], ["Si", 0.8333, 0.3333, 0.4885], ["Si", 0.0, 0.6667, 0.4885], ["Si", 0.0, 0.1667, 0.4885], ["C", 0.1667, 0.6667, 0.4747], ["C", 0.3333, 0.0, 0.4747], ["C", 0.1667, 0.1667, 0.4747], ["C", 0.3333, 0.5, 0.4747], ["C", 0.5, 0.8333, 0.4747], ["C", 0.5, 0.3333, 0.4747], ["C", 0.6667, 0.6667, 0.4747], ["C", 0.8333, 0.0, 0.4747], ["C", 0.6667, 0.1667, 0.4747], ["C", 0.8333, 0.5, 0.4747], ["C", 0.0, 0.8333, 0.4747], ["C", 0.0, 0.3333, 0.4747], ["Si", 0.1667, 0.6667, 0.4335], ["Si", 0.3333, 0.0, 0.4335], ["Si", 0.1667, 0.1667, 0.4335], ["Si", 0.3333, 0.5, 0.4335], ["Si", 0.5, 0.8333, 0.4335], ["Si", 0.5, 0.3333, 0.4335], ["Si", 0.6667, 0.6667, 0.4335], ["Si", 0.8333, 0.0, 0.4335], ["Si", 0.6667, 0.1667, 0.4335], ["Si", 0.8333, 0.5, 0.4335], ["Si", 0.0, 0.8333, 0.4335], ["Si", 0.0, 0.3333, 0.4335], ["C", 1.0, 0.5, 0.4198], ["C", 0.1667, 0.8333, 0.4198], ["C", 0.0, 0.0, 0.4198], ["C", 0.1667, 0.3333, 0.4198], ["C", 0.3333, 0.6667, 0.4198], ["C", 0.3333, 0.1667, 0.4198], ["C", 0.5, 0.5, 0.4198], ["C", 0.6667, 0.8333, 0.4198], ["C", 0.5, 1.0, 0.4198], ["C", 0.6667, 0.3333, 0.4198], ["C", 0.8333, 0.6667, 0.4198], ["C", 0.8333, 0.1667, 0.4198], ["Si", 1.0, 0.5, 0.3785], ["Si", 0.1667, 0.8333, 0.3785], ["Si", 0.0, 0.0, 0.3785], ["Si", 0.1667, 0.3333, 0.3785], ["Si", 0.3333, 0.6667, 0.3785], ["Si", 0.3333, 0.1667, 0.3785], ["Si", 0.5, 0.5, 0.3785], ["Si", 0.6667, 0.8333, 0.3785], ["Si", 0.5, 1.0, 0.3785], ["Si", 0.6667, 0.3333, 0.3785], ["Si", 0.8333, 0.6667, 0.3785], ["Si", 0.8333, 0.1667, 0.3785], ["C", 0.1667, 0.6667, 0.3647], ["C", 0.3333, 0.0, 0.3647], ["C", 0.1667, 0.1667, 0.3647], ["C", 0.3333, 0.5, 0.3647], ["C", 0.5, 0.8333, 0.3647], ["C", 0.5, 0.3333, 0.3647], ["C", 0.6667, 0.6667, 0.3647], ["C", 0.8333, 0.0, 0.3647], ["C", 0.6667, 0.1667, 0.3647], ["C", 0.8333, 0.5, 0.3647], ["C", 0.0, 0.8333, 0.3647], ["C", 0.0, 0.3333, 0.3647], ["H", 0.1667, 0.6667, 0.3414], ["H", 0.3333, 0.0, 0.3414], ["H", 0.1667, 0.1667, 0.3414], ["H", 0.3333, 0.5, 0.3414], ["H", 0.5, 0.8333, 0.3414], ["H", 0.5, 0.3333, 0.3414], ["H", 0.6667, 0.6667, 0.3414], ["H", 0.8333, 0.0, 0.3414], ["H", 0.6667, 0.1667, 0.3414], ["H", 0.8333, 0.5, 0.3414], ["H", 0.0, 0.8333, 0.3414], ["H", 0.0, 0.3333, 0.3414], ["Si", 0.0038, 0.5056, 0.0022], ["Si", 0.1745, 0.8439, 0.9988], ["Si", 0.0071, 0.0101, 0.9983], ["Si", 0.1731, 0.3415, 0.9999], ["Si", 0.3368, 0.6712, 0.9987], ["Si", 0.3388, 0.1751, 0.9998], ["Si", 0.5018, 0.505, 0.999], ["Si", 0.6751, 0.8383, 0.9992], ["Si", 0.5067, 0.0097, 0.9985], ["Si", 0.6695, 0.3391, 0.0017], ["Si", 0.8386, 0.6712, 0.9987], ["Si", 0.8368, 0.1738, 0.9991], ["C", 0.1719, 0.6743, 0.0134], ["C", 0.3398, 0.007, 0.0135], ["C", 0.1704, 0.1729, 0.0138], ["C", 0.3376, 0.5069, 0.0139], ["C", 0.5052, 0.8392, 0.0122], ["C", 0.5036, 0.3404, 0.0144], ["C", 0.6713, 0.6703, 0.0132], ["C", 0.8387, 0.0071, 0.013], ["C", 0.671, 0.1719, 0.014], ["C", 0.8374, 0.5064, 0.0144], ["C", 0.0042, 0.84, 0.0124], ["C", 0.0034, 0.3378, 0.0139], ["Si", 0.1673, 0.6677, 0.0548], ["Si", 0.3345, 0.001, 0.0545], ["Si", 0.167, 0.1674, 0.0547], ["Si", 0.3343, 0.5012, 0.0548], ["Si", 0.5007, 0.8343, 0.0541], ["Si", 0.5002, 0.3346, 0.055], ["Si", 0.6674, 0.6671, 0.0545], ["Si", 0.8344, 0.0012, 0.0544], ["Si", 0.667, 0.1668, 0.0549], ["Si", 0.8343, 0.5014, 0.0553], ["Si", 0.0006, 0.8347, 0.0542], ["Si", 0.0003, 0.3338, 0.055], ["C", 0.1667, 0.5, 0.0686], ["C", 0.3333, 0.8333, 0.0686], ["C", 0.1667, 1.0, 0.0686], ["C", 0.3333, 0.3333, 0.0686], ["C", 0.5, 0.6667, 0.0686], ["C", 0.5, 0.1667, 0.0686], ["C", 0.6667, 0.5, 0.0686], ["C", 0.8333, 0.8333, 0.0686], ["C", 0.6667, 1.0, 0.0686], ["C", 0.8333, 0.3333, 0.0686], ["C", 0.0, 0.6667, 0.0686], ["C", 0.0, 0.1667, 0.0686], ["Si", 0.1667, 0.5, 0.11], ["Si", 0.3333, 0.8333, 0.11], ["Si", 0.1667, 1.0, 0.11], ["Si", 0.3333, 0.3333, 0.11], ["Si", 0.5, 0.6667, 0.11], ["Si", 0.5, 0.1667, 0.11], ["Si", 0.6667, 0.5, 0.11], ["Si", 0.8333, 0.8333, 0.11], ["Si", 0.6667, 1.0, 0.11], ["Si", 0.8333, 0.3333, 0.11], ["Si", 0.0, 0.6667, 0.11], ["Si", 0.0, 0.1667, 0.11], ["C", 0.1667, 0.6667, 0.1237], ["C", 0.3333, 0.0, 0.1237], ["C", 0.1667, 0.1667, 0.1237], ["C", 0.3333, 0.5, 0.1237], ["C", 0.5, 0.8333, 0.1237], ["C", 0.5, 0.3333, 0.1237], ["C", 0.6667, 0.6667, 0.1237], ["C", 0.8333, 0.0, 0.1237], ["C", 0.6667, 0.1667, 0.1237], ["C", 0.8333, 0.5, 0.1237], ["C", 0.0, 0.8333, 0.1237], ["C", 0.0, 0.3333, 0.1237], ["Si", 0.1667, 0.6667, 0.165], ["Si", 0.3333, 0.0, 0.165], ["Si", 0.1667, 0.1667, 0.165], ["Si", 0.3333, 0.5, 0.165], ["Si", 0.5, 0.8333, 0.165], ["Si", 0.5, 0.3333, 0.165], ["Si", 0.6667, 0.6667, 0.165], ["Si", 0.8333, 0.0, 0.165], ["Si", 0.6667, 0.1667, 0.165], ["Si", 0.8333, 0.5, 0.165], ["Si", 0.0, 0.8333, 0.165], ["Si", 0.0, 0.3333, 0.165], ["C", 1.0, 0.5, 0.1786], ["C", 0.1667, 0.8333, 0.1786], ["C", 0.0, 0.0, 0.1786], ["C", 0.1667, 0.3333, 0.1786], ["C", 0.3333, 0.6667, 0.1786], ["C", 0.3333, 0.1667, 0.1786], ["C", 0.5, 0.5, 0.1786], ["C", 0.6667, 0.8333, 0.1786], ["C", 0.5, 1.0, 0.1786], ["C", 0.6667, 0.3333, 0.1786], ["C", 0.8333, 0.6667, 0.1786], ["C", 0.8333, 0.1667, 0.1786], ["Si", 1.0, 0.5, 0.2199], ["Si", 0.1667, 0.8333, 0.2199], ["Si", 0.0, 0.0, 0.2199], ["Si", 0.1667, 0.3333, 0.2199], ["Si", 0.3333, 0.6667, 0.2199], ["Si", 0.3333, 0.1667, 0.2199], ["Si", 0.5, 0.5, 0.2199], ["Si", 0.6667, 0.8333, 0.2199], ["Si", 0.5, 1.0, 0.2199], ["Si", 0.6667, 0.3333, 0.2199], ["Si", 0.8333, 0.6667, 0.2199], ["Si", 0.8333, 0.1667, 0.2199], ["C", 0.1667, 0.6667, 0.2337], ["C", 0.3333, 0.0, 0.2337], ["C", 0.1667, 0.1667, 0.2337], ["C", 0.3333, 0.5, 0.2337], ["C", 0.5, 0.8333, 0.2337], ["C", 0.5, 0.3333, 0.2337], ["C", 0.6667, 0.6667, 0.2337], ["C", 0.8333, 0.0, 0.2337], ["C", 0.6667, 0.1667, 0.2337], ["C", 0.8333, 0.5, 0.2337], ["C", 0.0, 0.8333, 0.2337], ["C", 0.0, 0.3333, 0.2337], ["H", 0.1667, 0.6667, 0.2571], ["H", 0.3333, 0.0, 0.2571], ["H", 0.1667, 0.1667, 0.2571], ["H", 0.3333, 0.5, 0.2571], ["H", 0.5, 0.8333, 0.2571], ["H", 0.5, 0.3333, 0.2571], ["H", 0.6667, 0.6667, 0.2571], ["H", 0.8333, 0.0, 0.2571], ["H", 0.6667, 0.1667, 0.2571], ["H", 0.8333, 0.5, 0.2571], ["H", 0.0, 0.8333, 0.2571], ["H", 0.0, 0.3333, 0.2571], ["Y", 0.1975, 0.5012, 0.6709], ["O", 0.4714, 0.0074, 0.8347], ["O", 0.6675, 0.3161, 0.6344], ["O", 0.1532, 0.8285, 0.6375], ["Y", 0.8619, 0.8416, 0.9308], ["O", 0.3176, 0.7237, 0.9078], ["O", 0.4818, 0.5036, 0.6338], ["Y", 0.1658, 0.7244, 0.733], ["O", 0.1833, 0.8499, 0.9636], ["O", 0.9959, 0.486, 0.6371], ["O", 0.6401, 0.831, 0.8514], ["O", 0.3821, 0.5218, 0.8707], ["Y", 0.0428, 0.1255, 0.7967], ["O", 0.5148, 0.4393, 0.7443], ["La", 0.6505, 0.8468, 0.7968], ["O", 0.2242, 0.5655, 0.7492], ["Y", 0.3094, 0.2225, 0.7322], ["O", 0.7846, 0.2639, 0.7225], ["O", 0.152, 0.7377, 0.8545], ["O", 0.7177, 0.4067, 0.7829], ["Y", 0.6257, 0.6156, 0.8577], ["O", 0.8273, 0.0768, 0.8144], ["O", 0.6975, 0.0131, 0.6849], ["Y", 0.8019, 0.264, 0.8011], ["O", 0.0732, 0.4212, 0.9112], ["O", 0.5254, 0.2592, 0.9126], ["Y", 0.7916, 0.055, 0.8629], ["O", 0.8658, 0.0205, 0.9057], ["O", 0.8345, 0.1616, 0.6336], ["Y", 0.5362, 0.1818, 0.866], ["O", 0.8396, 0.6643, 0.9628], ["Y", 0.8998, 0.0304, 0.6652], ["O", 0.2601, 0.3539, 0.809], ["Y", 0.6052, 0.0182, 0.7269], ["O", 0.0003, 0.2993, 0.7775], ["O", 0.9084, 0.6651, 0.7407], ["Y", 0.524, 0.8287, 0.6599], ["O", 0.6536, 0.828, 0.7403], ["La", 0.535, 0.8621, 0.9313], ["O", 0.7757, 0.2612, 0.8512], ["Y", 0.73, 0.4398, 0.7342], ["O", 0.8632, 0.672, 0.8512], ["Y", 0.4351, 0.5934, 0.732], ["O", 0.0621, 0.0829, 0.8442], ["Y", 0.3771, 0.9695, 0.7923], ["O", 0.7476, 0.4706, 0.6858], ["O", 0.4127, 0.6567, 0.6902], ["Y", 0.5399, 0.3795, 0.6611], ["O", 0.3307, 0.6709, 0.9632], ["O", 0.0605, 0.8578, 0.9103], ["La", 0.3842, 0.7761, 0.8571], ["O", 0.6898, 0.8393, 0.9638], ["O", 0.593, 0.0429, 0.7737], ["Y", 0.4987, 0.3874, 0.7958], ["O", 0.8397, 0.1848, 0.9632], ["O", 0.6152, 0.053, 0.8963], ["O", 0.4188, 0.2037, 0.6937], ["O", 0.6762, 0.3475, 0.9668], ["Y", 0.8887, 0.8709, 0.7366], ["La", 0.3251, 0.4995, 0.9219], ["Y", 0.0788, 0.8924, 0.8636], ["O", 0.51, 0.3582, 0.8445], ["O", 0.9571, 0.874, 0.6903], ["O", 0.815, 0.6487, 0.6334], ["O", 0.9855, 0.4916, 0.8152], ["O", 0.059, 0.1134, 0.7414], ["O", 0.4791, 0.9882, 0.6362], ["Y", 0.0382, 0.3104, 0.7304], ["O", 0.4978, 0.5068, 0.9636], ["La", 0.9053, 0.6643, 0.7978], ["La", 0.9497, 0.5044, 0.8663], ["O", 0.3524, 0.1567, 0.7763], ["O", 0.3518, 0.18, 0.6349], ["Y", 0.1889, 0.5187, 0.7964], ["O", 0.3425, 0.1831, 0.9652], ["Y", 0.2749, 0.28, 0.8584], ["O", 0.2607, 0.384, 0.7129], ["O", 0.9066, 0.8852, 0.7846], ["La", 0.0909, 0.6492, 0.9337], ["Y", 0.3227, 0.0073, 0.6661], ["O", 0.165, 0.7907, 0.7776], ["O", 0.364, 0.9091, 0.7086], ["Y", 0.6478, 0.4841, 0.9334], ["Y", 0.2806, 0.0877, 0.9238], ["O", 0.0094, 0.0208, 0.9625], ["O", 0.2188, 0.2475, 0.9083], ["O", 0.0278, 0.02, 0.632], ["O", 0.6618, 0.6639, 0.9076], ["O", 0.0062, 0.2705, 0.6813], ["O", 0.1736, 0.3508, 0.9649], ["O", 0.0711, 0.5783, 0.6943], ["Y", 0.9481, 0.6781, 0.6692], ["Y", 0.0191, 0.2078, 0.9322], ["O", 0.3889, 0.7297, 0.8056], ["O", 0.5239, 0.0259, 0.9626], ["O", 0.636, 0.6196, 0.8071], ["O", 0.8315, 0.4641, 0.9133], ["Y", 0.8204, 0.299, 0.6697], ["Y", 0.703, 0.2292, 0.9314], ["O", 0.2979, 0.0814, 0.8738], ["O", 0.3245, 0.6581, 0.6346], ["O", 0.6991, 0.8482, 0.6341]]}, "structure_after_r2scan": {"lattice_angstrom": [[9.228, 5.328, 0.0], [-9.228, 5.328, 0.0], [0.0, 0.0, 45.795]], "sites_fractional": [["Si", 0.9958, 0.4962, 0.6005], ["Si", 0.1584, 0.828, 0.6008], ["Si", 0.001, 0.9982, 0.5979], ["Si", 0.1642, 0.3293, 0.59], ["Si", 0.3257, 0.6619, 0.599], ["Si", 0.3361, 0.1669, 0.5994], ["Si", 0.4966, 0.4996, 0.5988], ["Si", 0.6725, 0.8322, 0.5984], ["Si", 0.494, 0.9945, 0.6004], ["Si", 0.6654, 0.3277, 0.5987], ["Si", 0.8263, 0.6603, 0.5984], ["Si", 0.8272, 0.1583, 0.5989], ["C", 0.1613, 0.6635, 0.5858], ["C", 0.3285, 0.9957, 0.5862], ["C", 0.1692, 0.1652, 0.5841], ["C", 0.33, 0.4986, 0.5841], ["C", 0.4984, 0.8294, 0.5865], ["C", 0.5002, 0.3332, 0.5852], ["C", 0.6627, 0.6634, 0.5842], ["C", 0.8346, 0.9988, 0.584], ["C", 0.6617, 0.1599, 0.5852], ["C", 0.8315, 0.4949, 0.585], ["C", 0.996, 0.8289, 0.585], ["C", 0.9958, 0.3294, 0.5855], ["Si", 0.1651, 0.6667, 0.5442], ["Si", 0.3326, 0.999, 0.5444], ["Si", 0.1676, 0.1659, 0.5425], ["Si", 0.3335, 0.5005, 0.5425], ["Si", 0.4997, 0.8331, 0.5444], ["Si", 0.5008, 0.3335, 0.5439], ["Si", 0.6662, 0.666, 0.5435], ["Si", 0.833, 0.9992, 0.5434], ["Si", 0.6649, 0.1645, 0.5439], ["Si", 0.8333, 0.4994, 0.5439], ["Si", 0.999, 0.832, 0.5439], ["Si", 0.9986, 0.3329, 0.543], ["C", 0.1667, 0.5, 0.5298], ["C", 0.3333, 0.8333, 0.5298], ["C", 0.1667, 1.0, 0.5298], ["C", 0.3333, 0.3333, 0.5298], ["C", 0.5, 0.6667, 0.5298], ["C", 0.5, 0.1667, 0.5298], ["C", 0.6667, 0.5, 0.5298], ["C", 0.8333, 0.8333, 0.5298], ["C", 0.6667, 1.0, 0.5298], ["C", 0.8333, 0.3333, 0.5298], ["C", 0.0, 0.6667, 0.5298], ["C", 0.0, 0.1667, 0.5298], ["Si", 0.1667, 0.5, 0.4885], ["Si", 0.3333, 0.8333, 0.4885], ["Si", 0.1667, 1.0, 0.4885], ["Si", 0.3333, 0.3333, 0.4885], ["Si", 0.5, 0.6667, 0.4885], ["Si", 0.5, 0.1667, 0.4885], ["Si", 0.6667, 0.5, 0.4885], ["Si", 0.8333, 0.8333, 0.4885], ["Si", 0.6667, 1.0, 0.4885], ["Si", 0.8333, 0.3333, 0.4885], ["Si", 0.0, 0.6667, 0.4885], ["Si", 0.0, 0.1667, 0.4885], ["C", 0.1667, 0.6667, 0.4747], ["C", 0.3333, 0.0, 0.4747], ["C", 0.1667, 0.1667, 0.4747], ["C", 0.3333, 0.5, 0.4747], ["C", 0.5, 0.8333, 0.4747], ["C", 0.5, 0.3333, 0.4747], ["C", 0.6667, 0.6667, 0.4747], ["C", 0.8333, 0.0, 0.4747], ["C", 0.6667, 0.1667, 0.4747], ["C", 0.8333, 0.5, 0.4747], ["C", 0.0, 0.8333, 0.4747], ["C", 0.0, 0.3333, 0.4747], ["Si", 0.1667, 0.6667, 0.4335], ["Si", 0.3333, 0.0, 0.4335], ["Si", 0.1667, 0.1667, 0.4335], ["Si", 0.3333, 0.5, 0.4335], ["Si", 0.5, 0.8333, 0.4335], ["Si", 0.5, 0.3333, 0.4335], ["Si", 0.6667, 0.6667, 0.4335], ["Si", 0.8333, 0.0, 0.4335], ["Si", 0.6667, 0.1667, 0.4335], ["Si", 0.8333, 0.5, 0.4335], ["Si", 0.0, 0.8333, 0.4335], ["Si", 0.0, 0.3333, 0.4335], ["C", 1.0, 0.5, 0.4198], ["C", 0.1667, 0.8333, 0.4198], ["C", 0.0, 0.0, 0.4198], ["C", 0.1667, 0.3333, 0.4198], ["C", 0.3333, 0.6667, 0.4198], ["C", 0.3333, 0.1667, 0.4198], ["C", 0.5, 0.5, 0.4198], ["C", 0.6667, 0.8333, 0.4198], ["C", 0.5, 1.0, 0.4198], ["C", 0.6667, 0.3333, 0.4198], ["C", 0.8333, 0.6667, 0.4198], ["C", 0.8333, 0.1667, 0.4198], ["Si", 1.0, 0.5, 0.3785], ["Si", 0.1667, 0.8333, 0.3785], ["Si", 0.0, 0.0, 0.3785], ["Si", 0.1667, 0.3333, 0.3785], ["Si", 0.3333, 0.6667, 0.3785], ["Si", 0.3333, 0.1667, 0.3785], ["Si", 0.5, 0.5, 0.3785], ["Si", 0.6667, 0.8333, 0.3785], ["Si", 0.5, 1.0, 0.3785], ["Si", 0.6667, 0.3333, 0.3785], ["Si", 0.8333, 0.6667, 0.3785], ["Si", 0.8333, 0.1667, 0.3785], ["C", 0.1667, 0.6667, 0.3647], ["C", 0.3333, 0.0, 0.3647], ["C", 0.1667, 0.1667, 0.3647], ["C", 0.3333, 0.5, 0.3647], ["C", 0.5, 0.8333, 0.3647], ["C", 0.5, 0.3333, 0.3647], ["C", 0.6667, 0.6667, 0.3647], ["C", 0.8333, 0.0, 0.3647], ["C", 0.6667, 0.1667, 0.3647], ["C", 0.8333, 0.5, 0.3647], ["C", 0.0, 0.8333, 0.3647], ["C", 0.0, 0.3333, 0.3647], ["H", 0.1667, 0.6667, 0.3414], ["H", 0.3333, 0.0, 0.3414], ["H", 0.1667, 0.1667, 0.3414], ["H", 0.3333, 0.5, 0.3414], ["H", 0.5, 0.8333, 0.3414], ["H", 0.5, 0.3333, 0.3414], ["H", 0.6667, 0.6667, 0.3414], ["H", 0.8333, 0.0, 0.3414], ["H", 0.6667, 0.1667, 0.3414], ["H", 0.8333, 0.5, 0.3414], ["H", 0.0, 0.8333, 0.3414], ["H", 0.0, 0.3333, 0.3414], ["Si", 0.0012, 0.5015, 0.0083], ["Si", 0.1712, 0.8414, 0.9974], ["Si", 0.0047, 0.0071, 0.9981], ["Si", 0.1715, 0.3376, 0.9998], ["Si", 0.3356, 0.6669, 0.9984], ["Si", 0.3369, 0.1724, 0.9999], ["Si", 0.4998, 0.5019, 0.9993], ["Si", 0.6728, 0.8352, 0.9999], ["Si", 0.5031, 0.0053, 0.9986], ["Si", 0.6654, 0.3338, 0.0019], ["Si", 0.8353, 0.6691, 0.9987], ["Si", 0.8317, 0.1691, 0.9994], ["C", 0.169, 0.6711, 0.0124], ["C", 0.3361, 0.0029, 0.013], ["C", 0.1683, 0.1701, 0.0136], ["C", 0.335, 0.5032, 0.0138], ["C", 0.5025, 0.8358, 0.0121], ["C", 0.5018, 0.3376, 0.0145], ["C", 0.6691, 0.6673, 0.0134], ["C", 0.837, 0.0049, 0.013], ["C", 0.6676, 0.1683, 0.0142], ["C", 0.8348, 0.5032, 0.0142], ["C", 0.0023, 0.8372, 0.0119], ["C", 0.001, 0.334, 0.0138], ["Si", 0.1677, 0.6682, 0.0552], ["Si", 0.3337, 0.0006, 0.0542], ["Si", 0.167, 0.1669, 0.0545], ["Si", 0.3343, 0.5005, 0.0547], ["Si", 0.5006, 0.8336, 0.054], ["Si", 0.4995, 0.3337, 0.055], ["Si", 0.6671, 0.6668, 0.0545], ["Si", 0.8339, 0.0007, 0.0544], ["Si", 0.6659, 0.1657, 0.055], ["Si", 0.8329, 0.5008, 0.0559], ["Si", 0.0004, 0.8348, 0.0539], ["Si", 0.9999, 0.3323, 0.0557], ["C", 0.1667, 0.5, 0.0686], ["C", 0.3333, 0.8333, 0.0686], ["C", 0.1667, 1.0, 0.0686], ["C", 0.3333, 0.3333, 0.0686], ["C", 0.5, 0.6667, 0.0686], ["C", 0.5, 0.1667, 0.0686], ["C", 0.6667, 0.5, 0.0686], ["C", 0.8333, 0.8333, 0.0686], ["C", 0.6667, 1.0, 0.0686], ["C", 0.8333, 0.3333, 0.0686], ["C", 0.0, 0.6667, 0.0686], ["C", 0.0, 0.1667, 0.0686], ["Si", 0.1667, 0.5, 0.11], ["Si", 0.3333, 0.8333, 0.11], ["Si", 0.1667, 1.0, 0.11], ["Si", 0.3333, 0.3333, 0.11], ["Si", 0.5, 0.6667, 0.11], ["Si", 0.5, 0.1667, 0.11], ["Si", 0.6667, 0.5, 0.11], ["Si", 0.8333, 0.8333, 0.11], ["Si", 0.6667, 1.0, 0.11], ["Si", 0.8333, 0.3333, 0.11], ["Si", 0.0, 0.6667, 0.11], ["Si", 0.0, 0.1667, 0.11], ["C", 0.1667, 0.6667, 0.1237], ["C", 0.3333, 0.0, 0.1237], ["C", 0.1667, 0.1667, 0.1237], ["C", 0.3333, 0.5, 0.1237], ["C", 0.5, 0.8333, 0.1237], ["C", 0.5, 0.3333, 0.1237], ["C", 0.6667, 0.6667, 0.1237], ["C", 0.8333, 0.0, 0.1237], ["C", 0.6667, 0.1667, 0.1237], ["C", 0.8333, 0.5, 0.1237], ["C", 0.0, 0.8333, 0.1237], ["C", 0.0, 0.3333, 0.1237], ["Si", 0.1667, 0.6667, 0.165], ["Si", 0.3333, 0.0, 0.165], ["Si", 0.1667, 0.1667, 0.165], ["Si", 0.3333, 0.5, 0.165], ["Si", 0.5, 0.8333, 0.165], ["Si", 0.5, 0.3333, 0.165], ["Si", 0.6667, 0.6667, 0.165], ["Si", 0.8333, 0.0, 0.165], ["Si", 0.6667, 0.1667, 0.165], ["Si", 0.8333, 0.5, 0.165], ["Si", 0.0, 0.8333, 0.165], ["Si", 0.0, 0.3333, 0.165], ["C", 1.0, 0.5, 0.1786], ["C", 0.1667, 0.8333, 0.1786], ["C", 0.0, 0.0, 0.1786], ["C", 0.1667, 0.3333, 0.1786], ["C", 0.3333, 0.6667, 0.1786], ["C", 0.3333, 0.1667, 0.1786], ["C", 0.5, 0.5, 0.1786], ["C", 0.6667, 0.8333, 0.1786], ["C", 0.5, 1.0, 0.1786], ["C", 0.6667, 0.3333, 0.1786], ["C", 0.8333, 0.6667, 0.1786], ["C", 0.8333, 0.1667, 0.1786], ["Si", 1.0, 0.5, 0.2199], ["Si", 0.1667, 0.8333, 0.2199], ["Si", 0.0, 0.0, 0.2199], ["Si", 0.1667, 0.3333, 0.2199], ["Si", 0.3333, 0.6667, 0.2199], ["Si", 0.3333, 0.1667, 0.2199], ["Si", 0.5, 0.5, 0.2199], ["Si", 0.6667, 0.8333, 0.2199], ["Si", 0.5, 1.0, 0.2199], ["Si", 0.6667, 0.3333, 0.2199], ["Si", 0.8333, 0.6667, 0.2199], ["Si", 0.8333, 0.1667, 0.2199], ["C", 0.1667, 0.6667, 0.2337], ["C", 0.3333, 0.0, 0.2337], ["C", 0.1667, 0.1667, 0.2337], ["C", 0.3333, 0.5, 0.2337], ["C", 0.5, 0.8333, 0.2337], ["C", 0.5, 0.3333, 0.2337], ["C", 0.6667, 0.6667, 0.2337], ["C", 0.8333, 0.0, 0.2337], ["C", 0.6667, 0.1667, 0.2337], ["C", 0.8333, 0.5, 0.2337], ["C", 0.0, 0.8333, 0.2337], ["C", 0.0, 0.3333, 0.2337], ["H", 0.1667, 0.6667, 0.2571], ["H", 0.3333, 0.0, 0.2571], ["H", 0.1667, 0.1667, 0.2571], ["H", 0.3333, 0.5, 0.2571], ["H", 0.5, 0.8333, 0.2571], ["H", 0.5, 0.3333, 0.2571], ["H", 0.6667, 0.6667, 0.2571], ["H", 0.8333, 0.0, 0.2571], ["H", 0.6667, 0.1667, 0.2571], ["H", 0.8333, 0.5, 0.2571], ["H", 0.0, 0.8333, 0.2571], ["H", 0.0, 0.3333, 0.2571], ["Y", 0.1876, 0.4883, 0.6705], ["O", 0.4056, 0.9607, 0.8364], ["O", 0.6625, 0.3147, 0.6344], ["O", 0.1484, 0.8227, 0.637], ["Y", 0.8507, 0.832, 0.9317], ["O", 0.3302, 0.7055, 0.9072], ["O", 0.4775, 0.4996, 0.6338], ["Y", 0.1411, 0.702, 0.7329], ["O", 0.1792, 0.8433, 0.962], ["O", 0.9905, 0.4822, 0.6364], ["O", 0.6125, 0.8051, 0.8515], ["O", 0.3684, 0.4991, 0.8695], ["Y", 0.024, 0.0989, 0.7963], ["O", 0.4944, 0.4177, 0.7445], ["La", 0.6329, 0.8219, 0.7965], ["O", 0.1964, 0.5384, 0.7477], ["Y", 0.2941, 0.2005, 0.7317], ["O", 0.7636, 0.2436, 0.7205], ["O", 0.1219, 0.6943, 0.8714], ["O", 0.7008, 0.384, 0.7819], ["Y", 0.608, 0.5927, 0.8578], ["O", 0.8121, 0.0526, 0.8153], ["O", 0.6861, 0.9721, 0.688], ["Y", 0.7813, 0.2362, 0.7999], ["O", 0.0629, 0.4123, 0.9111], ["O", 0.5112, 0.247, 0.9125], ["Y", 0.7625, 0.0288, 0.8634], ["O", 0.8431, 0.0082, 0.9067], ["O", 0.8239, 0.155, 0.6341], ["Y", 0.5064, 0.1493, 0.8668], ["O", 0.8321, 0.6563, 0.9628], ["Y", 0.8896, 0.0211, 0.6649], ["O", 0.2421, 0.3287, 0.8073], ["Y", 0.5883, 0.9989, 0.7269], ["O", 0.9788, 0.2727, 0.7765], ["O", 0.8883, 0.6433, 0.7398], ["Y", 0.5152, 0.8092, 0.6599], ["O", 0.6283, 0.799, 0.7417], ["La", 0.5352, 0.8525, 0.9317], ["O", 0.7389, 0.2252, 0.8487], ["Y", 0.7069, 0.4165, 0.7333], ["O", 0.8524, 0.6547, 0.8493], ["Y", 0.4153, 0.5721, 0.7325], ["O", 0.0573, 0.056, 0.8422], ["Y", 0.357, 0.9411, 0.7914], ["O", 0.738, 0.4642, 0.6855], ["O", 0.4009, 0.6357, 0.6901], ["Y", 0.5298, 0.371, 0.6613], ["O", 0.328, 0.6648, 0.9629], ["O", 0.0442, 0.8535, 0.9105], ["La", 0.3536, 0.7303, 0.8563], ["O", 0.6892, 0.8351, 0.9645], ["O", 0.5811, 0.023, 0.7745], ["Y", 0.4778, 0.361, 0.7959], ["O", 0.8336, 0.1817, 0.9636], ["O", 0.5974, 0.0374, 0.8961], ["O", 0.416, 0.1922, 0.694], ["O", 0.674, 0.3422, 0.967], ["Y", 0.8662, 0.8492, 0.7354], ["La", 0.32, 0.4835, 0.9232], ["Y", 0.0686, 0.8698, 0.8644], ["O", 0.4895, 0.3302, 0.8443], ["O", 0.9519, 0.8628, 0.6902], ["O", 0.8109, 0.647, 0.6331], ["O", 0.9729, 0.47, 0.8157], ["O", 0.042, 0.0913, 0.7406], ["O", 0.4766, 0.9794, 0.6368], ["Y", 0.023, 0.2883, 0.7295], ["O", 0.4946, 0.5025, 0.9638], ["La", 0.8796, 0.6386, 0.7966], ["La", 0.9101, 0.468, 0.8659], ["O", 0.3403, 0.1329, 0.7749], ["O", 0.3472, 0.1737, 0.635], ["Y", 0.1667, 0.4882, 0.7949], ["O", 0.3421, 0.1826, 0.9653], ["Y", 0.2575, 0.2557, 0.859], ["O", 0.2455, 0.3625, 0.7126], ["O", 0.8837, 0.8614, 0.7829], ["La", 0.0999, 0.6544, 0.9262], ["Y", 0.3163, 0.9973, 0.6656], ["O", 0.1414, 0.7673, 0.7776], ["O", 0.3468, 0.8906, 0.7095], ["Y", 0.6411, 0.4732, 0.9339], ["Y", 0.2578, 0.0726, 0.9261], ["O", 0.0077, 0.016, 0.9619], ["O", 0.2011, 0.2328, 0.9083], ["O", 0.025, 0.0186, 0.6323], ["O", 0.65, 0.6506, 0.9074], ["O", 0.9955, 0.2597, 0.6805], ["O", 0.1639, 0.3432, 0.9648], ["O", 0.0549, 0.5602, 0.6932], ["Y", 0.942, 0.6717, 0.6685], ["Y", 0.005, 0.2004, 0.9322], ["O", 0.3662, 0.7033, 0.8034], ["O", 0.5189, 0.0185, 0.9626], ["O", 0.6172, 0.594, 0.8074], ["O", 0.815, 0.4457, 0.9127], ["Y", 0.8202, 0.3059, 0.6686], ["Y", 0.6827, 0.2119, 0.932], ["O", 0.2768, 0.0626, 0.8768], ["O", 0.3156, 0.6478, 0.6344], ["O", 0.6944, 0.8438, 0.6338]]}, "definitions": "The barrier for holes is the channel's valence edge less the insulator's, and that for electrons is the insulator's conduction edge less the channel's. By our own rule, the glass's valence edge passes over one filled level for every 20 anions, which in oxides usually puts it 0.2 to 0.7 eV under the highest, and with nitrogen can put it further. Its conduction edge passes over up to as many empty levels that are spread over fewer than ten atoms.", "notes_on_the_results": {"caveats": ["Half or more of this design's stacks partly crystallised, so its mean barriers aren't those of a wholly amorphous insulator."]}, "run_times": ["r²SCAN and HSE06 on the channel's crystal (8 atoms): 8 s on 16 vCPUs (Intel Xeon).", "melt, quench and vibrations of the glass with PET-MAD, 6 runs (100 atoms): 1,432 to 2,539 s each on 4 vCPUs (AMD EPYC).", "r²SCAN relaxation of the glass in the DFT code, 6 runs (100 atoms): 116 to 353 s each on 16 vCPUs (AMD EPYC, Intel Xeon).", "levels of the glass in the DFT code, once with HSE06 and twice with dielectric-dependent PBE0, 6 runs (100 atoms): 245 to 661 s each on 16 vCPUs (AMD EPYC, Intel Xeon).", "melt and quench of the insulator on the channel with PET-MAD, 10 runs (270 atoms): 729 to 1,856 s each on 16 vCPUs (AMD EPYC, Intel Xeon).", "r²SCAN relaxation of the stack in the DFT code, 10 runs (366 atoms): 270 to 1,092 s each on 16 vCPUs (Intel Xeon)."]}